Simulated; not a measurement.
{"formula": "K2GdF5", "space_group": "Pnma", "property": "band gap", "method": {"name": "HSE06, without phonons or spin–orbit coupling", "program": "dft"}, "notes": ["HSE06 with spin–orbit coupling isn't set up here for magnets.", "The remaining notes are on the crystal's structure and ground state.", "r²SCAN can choose the wrong magnetic order, or give one to a crystal that really has none."], "caution": "The crystal's structure or ground state is in some doubt; see the notes after the results.", "structure": {"cell": {"a": 10.749, "b": 7.357, "c": 6.59}, "sites": [["K", "8d", 0.1711, 0.0035, 0.0341], ["Gd", "4c", 0.0034, 0.25, 0.5665], ["F", "4c", 0.0111, 0.25, 0.9037], ["F", "4c", 0.17, 0.25, 0.3652], ["F", "4c", 0.303, 0.25, 0.8344], ["F", "8d", 0.079, 0.5343, 0.6493]], "relaxed_in": "r²SCAN", "starting_structure": "a calculated one from the Materials Project"}, "values": {"band_gap_eV": 9.02, "gap_type": "direct", "valence_top_at": "Γ", "conduction_bottom_at": "Γ", "least_direct_gap_eV": 9.02, "band_gap_with_spin_orbit_eV": null}, "ground_state": {"method": "r²SCAN", "program": "dft", "energy_above_hull_meV_per_atom": 0, "band_gap_eV": 6.37, "magnetic_order": "antiferromagnetic", "kind_of_order_is_decided_in_this_method": false}, "notes_on_the_results": {"notes": ["The remaining notes are on the crystal's structure and ground state.", "The magnetic order is undecided, since the lowest states are too close to rank with confidence."], "on_the_method": {"known_error": "In our tests on 19 halides to which it gave over 6 eV, HSE06 was 2 eV narrower than the measured gap on average."}}, "run_times": {"this_property": ["HSE06 single point with band energies (32 atoms, 12 k-points, bands at 7 k-points, spin-polarised): 3.0 min on 16 vCPUs (AMD EPYC)."]}}